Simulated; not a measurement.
{"formula": "Mn2P2O7", "space_group": "C2/m", "property": "the electronic and static permittivities, Born charges and optical vibrations at Γ", "method": {"name": "the dielectric response, starting from the crystal as relaxed in r²SCAN", "program": "our DFT code", "run_in": "r²SCAN, with HSE06's ε∞", "as_run": ["Our DFT code calculated the vibrations at Γ and the Born charges in r²SCAN, from the forces and the Berry phases with atoms moved, for the relaxed crystal, in its magnetic order. Perturbation theory here doesn't take that functional with spin, so the electronic permittivity is HSE06's, on the same structure. In our tests HSE06's electronic permittivity was 5% below the measured one in MnO, and 7 to 25% below PBEsol+U's in four oxides."], "by_quantity": ["birefringence: HSE06, on the structure from r²SCAN, of the electrons alone, at long wavelengths; in size", "electronic permittivity: HSE06, on the structure from r²SCAN", "refractive index: HSE06, on the structure from r²SCAN, of the electrons alone, at long wavelengths"], "in_general": "Perturbation theory gives the electronic permittivity and, except in most magnets, the Born charges. Where it can't take the ground state's functional, another stands in. Harmonic vibrations give the ions' part. Against measurements, r²SCAN's electronic permittivity was typically 5% off (HSE06's 2%), at worst 31% high or 66% low, and the top frequency 3%. Across 120 crystals, r²SCAN's static permittivity was typically 4% off below 20, and 21% above. Our DFT code gives the electrons' response and force constants. A repeat uses VASP. Our own scripts take slopes where runs give only forces or Berry phases, impose symmetry and sum rules, find the modes, and apply Gonze and Lee's formulas."}, "notes": ["Our DFT code calculated the vibrations at Γ and the Born charges in r²SCAN, from the forces and the Berry phases with atoms moved, for the relaxed crystal, in its magnetic order. Perturbation theory here doesn't take that functional with spin, so the electronic permittivity is HSE06's, on the same structure. In our tests HSE06's electronic permittivity was 5% below the measured one in MnO, and 7 to 25% below PBEsol+U's in four oxides."], "structure": {"cell": {"a": 6.637, "b": 8.57, "c": 4.545, "beta": 102.79}, "sites": [["Mn", "4g", 0, 0.3085, 0], ["P", "4i", 0.2167, 0, 0.4085], ["O", "2c", 0, 0, 0.5], ["O", "4i", 0.3741, 0, 0.7083], ["O", "8j", 0.2257, 0.1477, 0.2248]], "relaxed_in": "r²SCAN", "starting_structure": "a calculated one from the Materials Project"}, "values": {"electronic_permittivity": "2.91 (in HSE06, on the structure from r²SCAN)", "static_permittivity": 9.4, "refractive_index": "1.705 (in HSE06, on the structure from r²SCAN)", "birefringence": "0.026 (in HSE06, on the structure from r²SCAN)", "lowest_optical_vibration_at_Γ_in_cm⁻¹": "90 (in r²SCAN)", "highest_vibration_at_Γ_without_the_longitudinal_shift_in_cm⁻¹": "1102 (in r²SCAN)", "highest_vibration_at_Γ_with_the_longitudinal_shift_in_cm⁻¹": 1217}, "notes_on_the_results": {"notes": ["Electronic permittivity ε∞, with the ions held: 2.91 along b, and from 2.86 to 2.95 in the plane of a and c, with a mean of 2.91. Well below the gap and above the vibrations, the mean gives a refractive index of 1.705, and the birefringence is 0.026.", "Born charges in e, as means over directions: Mn +2.50, P +3.96, O1 −2.11 (principal values −4.33, −1.03 and −0.96), O2 −1.84 (principal values −2.75, −1.53 and −1.23), O3 −1.78 (principal values −2.66, −1.58 and −1.11).", "Static permittivity, with the ions free and the cell held: 7.67 along b, and from 7.72 to 12.8 in the plane of a and c, with a mean of 9.40. Of the 6.49 that the ions add to the mean, 2.47 comes from the vibration at 147 cm⁻¹ (kinetic energy 60% Mn, 29% O and 11% P), 0.97 from that at 249 cm⁻¹ (53% Mn and 38% O) and 0.56 from that at 297 cm⁻¹ (50% O and 41% Mn). The lowest vibration that adds 0.1 or more is at 90 cm⁻¹ (89% O), and adds 0.41. The polar vibrations' mean frequency, weighted by what each adds and taken over inverse squares, is 174 cm⁻¹.", "Optical vibrations at Γ, without the longitudinal shift, run from 90 to 1102 cm⁻¹, and number 30. The lowest one's kinetic energy is 89% O, and the highest one's 92% O. With the field that a long polar wave brings, the highest frequency in any direction is 1217 cm⁻¹, and that vibration's kinetic energy is 58% O and 42% P.", "For comparison, the crystal was relaxed again and calculated wholly in PBEsol, with a U of 3.9 eV on Mn. Its volume there is 1.0% larger. That gives a mean electronic permittivity of 3.17 and a static one of 9.79, with the lowest vibration at 88 cm⁻¹."]}, "run_times": {"this_calculation": ["Our DFT code, r²SCAN finite-difference Γ-point phonons with their ground state (22 atoms, 40 k-points, spin-polarised): 9.2 min on 16 vCPUs (Intel Xeon).", "Our DFT code, r²SCAN single point with Berry-phase polarisation, 20 runs (22 atoms, 60 k-points, spin-polarised): 31 s to 1.7 min each on 16 vCPUs, summing to 21 min.", "Our DFT code, HSE06 single point (22 atoms, 12 k-points, spin-polarised): 13 s on 16 vCPUs (AMD EPYC).", "Our DFT code, HSE06 DFPT permittivity and Born charges with their ground state (22 atoms, 12 k-points, spin-polarised): 10 min on 16 vCPUs (Intel Xeon).", "Our DFT code, PBEsol+U single point (22 atoms, 40 k-points, spin-polarised): 10 s on 4 vCPUs (Intel Xeon).", "Our DFT code, PBEsol+U single point (22 atoms, 144 k-points, spin-polarised): 9 s on 16 vCPUs (AMD EPYC).", "Our DFT code, PBEsol+U relaxation (22 atoms, 40 k-points, spin-polarised, 6 steps): 7 s on 16 vCPUs (AMD EPYC).", "Our DFT code, PBEsol+U single point with band energies, 3 runs (22 atoms, 144 k-points, spin-polarised): from 24 s (bands at 10 k-points) to 35 s (bands at 100 k-points) on 16 vCPUs, summing to 90 s.", "Our DFT code, PBEsol+U DFPT Γ-point phonons, permittivity and Born charges with their ground state (22 atoms, 40 k-points, spin-polarised): 11 min on 16 vCPUs (Intel Xeon).", "Together these used 14 vCPU-hours."]}}